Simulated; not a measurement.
{"formula": "SnW(PO4)2", "space_group": "C2/m", "property": "refractive index and optical absorption", "method": {"name": "r²SCAN+U by independent particles, moved to HSE06's gap, without excitons, local fields, phonons or spin–orbit coupling", "program": "dft", "known_error": "We have no test on magnets, and in our tests on 54 other crystals with direct gaps over 1.2 eV, it missed the refractive index measured below the gap by 3% on average."}, "notes": ["Those differ slightly, which adds to the error of any difference between the runs, and can by itself fail a check.", "In a magnet one shift for all transitions is crude, and those within an ion's own shell, which colour many such crystals, are missing. If p, d or f levels of W form a band edge, spin–orbit coupling mixes them, which can brighten a weak or forbidden transition, though not one that parity forbids, and can shrink the spread between polarisations.", "Spin–orbit coupling, which is left out, may change the gap and this spectrum.", "The onsets share the error of HSE06's gap. In our one test on a magnet of a 4d or 5d metal HSE06's gap was about 2 eV wider than the measured one, and in 44 magnetic insulators of 3d metals it missed by 0.7 eV on average.", "The remaining notes are on the crystal's structure and ground state.", "The gap in r²SCAN+U may be too narrow, but a U on Mo or W can also open a gap in a crystal that is really a metal.", "The magnetic orders were compared without spin–orbit coupling, which is strong on W, and can change which is lowest.", "r²SCAN+U can choose the wrong magnetic order, or give one to a crystal that really has none."], "caution": "Some of these results are doubtful; see the notes after them.", "structure": {"cell": {"a": 8.071, "b": 5.328, "c": 7.459, "beta": 92.21}, "sites": [["Sn", "2a", 0, 0, 0], ["W", "2c", 0, 0, 0.5], ["P", "4i", 0.364, 0, 0.7217], ["O", "4i", 0.24, 0, 0.5588], ["O", "4i", 0.2903, 0, 0.9039], ["O", "8j", 0.0269, 0.2614, 0.2983]], "relaxed_in": "r²SCAN+U (U = 3 eV on W)", "starting_structure": "a calculated one from the Alexandria database"}, "values": {"refractive_index_at_long_wavelengths": 1.97, "electronic_permittivity": 3.88, "refractive_index_at_589_nm": 2.04, "refractive_index_at_589_nm_by_polarisation": {"along b": 1.98, "at 34° from a": 2.04, "at 36° from c": 2.1}, "birefringence_at_long_wavelengths": 0.09, "birefringence_at_589_nm": 0.113, "abbe_number": null, "onset_of_direct_absorption_at_1_per_μm_eV": 3.25, "onset_above_band_gap_eV": 1.43, "onset_of_direct_absorption_at_10_per_μm_eV": 3.82, "direct_absorption_at_589_nm_per_μm": 0.12, "efficiency_of_an_ideal_solar_cell_0.5_μm_thick_by_direct_absorption_percent": 3.7}, "ground_state": {"method": "r²SCAN+U", "program": "dft", "energy_above_hull_meV_per_atom": 39, "magnetic_order": "antiferromagnetic"}, "notes_on_the_results": {"notes": ["Every transition is moved down by 0.19 eV, which makes the least direct gap 1.83 eV, as in HSE06. That is also its band gap, to within 0.02 eV.", "The transition across r²SCAN+U's least direct gap is forbidden or nearly so: its Kane energy 2|p|²/m is under 0.01 eV. No transition at that point up to 3.0 eV higher has a mean Kane energy of 1 eV.", "Direct absorption that is under 1 per μm, but can still matter in a thick piece, begins at the least direct gap of 1.83 eV.", "Some polarisation reaches 1 per μm at 2.26 eV, but from 2.33 to 3.19 eV none does, and only at 3.44 eV do they all. The first polarisation lies at 37° from a and the last at 42° from b, 57° apart. In between, the strongest absorption falls back to 0.00 per μm, at 2.68 eV.", "Up to 9 eV, the mean ε₂, smoothed, has 5 peaks, of which the lowest in energy and the most prominent are 1.2 at 3.9 eV, 3.3 at 4.7 eV, 3.9 at 6.3 eV and 3.5 at 7.5 eV.", "Light of 589 nm lies above the direct gap, so the index there is the real part of a complex one, which we haven't tested and which can change fast with the wavelength. The mean index rises by 0.0484 from 656 to 486 nm, for an Abbe number of 21.5, which doesn't count, since the crystal absorbs at or near those wavelengths.", "Sunlight (AM1.5G) offers 19.2 mA/cm² above the band gap of 1.82 eV, of which a film 500 nm thick on a mirror, with no reflection at its front, absorbs 2.7. With only the radiative loss of a perfect absorber with that gap, a film's efficiency would be 3.7%.", "A weaker band lies below the main absorption, and the onset at 1 per μm may be either's.", "HSE06 can hold up moments and open a false gap in a compound of a 4d or 5d metal that is really a metal, as many ruthenates and molybdates are.", "The remaining notes are on the crystal's structure and ground state.", "The lowest calculated mixture of competing phases rests on the fitted energy of W, with which that metal's compounds are usually off by 0.1 eV for each of its atoms, and seldom by over 0.3. Alloys and other metal-rich compounds of W are left out in r²SCAN+U, and one of them might lower the mixture."]}, "run_times": {"this_property": ["HSE06 single point (24 atoms, 32 k-points, spin-polarised): 50 s on 16 vCPUs (AMD EPYC).", "PBEsol+U single point, 2 runs (24 atoms, 12 k-points, spin-polarised): 10 to 12 s each on 4 vCPUs (AMD EPYC).", "PBEsol+U search for the lowest filling of the orbitals (24 atoms, 12 k-points, spin-polarised, light settings): 54 s on 4 vCPUs (AMD EPYC).", "HSE06 single point (24 atoms, 32 k-points, spin-polarised): 7.2 min on 16 vCPUs (AMD EPYC).", "r²SCAN+U single point with independent-particle optics, 2 runs (24 atoms, 128 k-points, spin-polarised): 55 s (1 k-point for the optics, 44 empty bands) and 30 min (80 empty bands) on 16 vCPUs (AMD EPYC).", "Together these used 10 vCPU-hours."]}}